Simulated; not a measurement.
{"material": "Hf0.5Zr0.5O2 with Nb on 12.5% of the cation sites and compensating vacancies on 3.12% of the cation sites, stress-free", "series": ["Fluorite oxides with 4 Nb on cation sites and 1 cation vacancy, in a cell of 32 formula units, stress-free: the host changes", "Hf0.5Zr0.5O2 with 4 X on cation sites and 1 cation vacancy, in a cell of 32 formula units, stress-free: the element X changes"], "method": "Plane-wave PAW DFT in our DFT code, with static nuclei, in a neutral periodic cell of 32 formula units, Zr14Hf13Nb4O64. Structures were searched with the learned potential PET-MAD, which also proposed the steps, and relaxed on r²SCAN+rVV10's forces at the k-point (¼, ¼, ¼). Values in r²SCAN, PBEsol and LDA are each relaxed again in that functional, on its own lattice, and HSE06's are single points on the r²SCAN+rVV10 structures. Energies, gaps and charges are taken on four k-points that include Γ, after a search for lower electronic states, which also tries spin in the main method, and in the others if the gap is narrow. A gap is between the last filled and the first empty level there, a defect's included. The smooth cutoff is centred at 570 eV, or 510 eV in HSE06. The cell's edges are free and its angles held, but for the monoclinic phase's own. The polar phase's long axis is a, its polar and spacer layers alternate along b, and its polar axis is c. Space groups are those of the pure oxides. Each phase was tested for a plateau by relaxing its atoms further, towards 0.001 eV/Å, and then its cell if they moved, and any fall of over 0.5 meV per formula unit was kept. The cations are in one fixed quasi-random arrangement. Coordinations are Hoppe's effective ones, with their weighted bond lengths. PET-MAD tried each compensating vacancy or guest anion on each site in turn, separately in each stress-free phase. The search for the tetragonal phase leans against forms in which Hf and Zr lose their eighth bond, and of two searches for a sevenfold phase, one that keeps it whole is preferred to one that half collapses. Two cells' levels are lined up by the mean electrostatic potential at their O atoms. There is no vibrational, surface or interface energy.", "known_errors": ["The checks against measurements give mean differences, for r²SCAN+rVV10 unless another method is named. Our marks were set beforehand. A value's is in brackets, and changes between compositions or stresses have to be within 50% of their size, with 80% going the right way.", "The polar phase's lattice constants, against measured ones of HfO2 with Ce, Y or Zr and of ZrO2: 0.6% off on 16 values (mark 1%). This met our marks.", "The HSE06 gap, against a film of Hf0.5Zr0.5O2: 6% too high on 1 value (mark 10%). This met our marks.", "The tetragonal phase's energy over the monoclinic's at 0 K, against the heats of that change in hot HfO2 and ZrO2: 28% too high on 2 values (mark 30%); the change is 98% off. This missed our marks.", "Whether the dopants with which one lab found a high remanent polarisation (Y, La, Sr, Ba, Nd, Sm and Er) favour polar over monoclinic HfO2, at 6.25%, more than those with a low one (Al, Ga, In, Mg, Co and Ni): 42 of 42 pairs go the right way. This met our marks. The order within either group wasn't tested.", "Which way HfO2's phases move with more Y, Sr, Ba, Mg or Ce, against experiment: 5 of 6 go the right way. This met our marks. The wrong one is Mg's.", "Other dopants weren't checked, nor the effects of vacancies or strain.", "VASP's r²SCAN+rVV10 differs by 6% on 23 energies (of 36 meV per formula unit on average).", "In undoped crystals, on 33 energies (of 47 meV per formula unit on average), the differences from the RPA are 6% for r²SCAN+rVV10, 33% for r²SCAN, 13% for PBEsol, 35% for LDA and 50% for HSE06.", "A doped cell's stress-free phases are searched twice, the second time harder. So a lower form may remain.", "Another quasi-random arrangement of the dopants changed 84 energies between phases by 24% on average, and 28 meV per formula unit at most."], "doubts": ["Some of these results are doubtful; see the notes after them."], "energy_over_the_polar_phase_meV_per_formula_unit": {"monoclinic (P2₁/c)": {"r²SCAN+rVV10": -48.7, "r²SCAN": -63.8, "PBEsol": -64.5, "LDA": -52.1, "HSE06": -74.7, "methods_agree_on_the_sign": "yes"}, "antipolar orthorhombic (Pbca)": {"r²SCAN+rVV10": -11.9, "r²SCAN": -7.2, "PBEsol": -9.7, "LDA": -12.2, "HSE06": -4.5, "methods_agree_on_the_sign": "yes"}, "tetragonal (P4₂/nmc)": {"r²SCAN+rVV10": 32.7, "r²SCAN": 32.0, "PBEsol": 30.9, "LDA": 25.5, "HSE06": 26.2, "methods_agree_on_the_sign": "yes"}}, "lowest_of_these": {"r²SCAN+rVV10": "monoclinic", "r²SCAN": "monoclinic", "PBEsol": "monoclinic", "LDA": "monoclinic", "HSE06": "monoclinic"}, "r²SCAN+rVV10_over_the_polar_phase_in_two_other_quasi_random_arrangements_searched_once_meV_per_formula_unit": [{"monoclinic": -33.5, "antipolar": -3.1, "tetragonal": 26.4, "Pbcn": 84.5}, {"monoclinic": -40.3, "antipolar": -9.0, "tetragonal": 33.4, "Pbcn": 71.4}], "changes": {"from": "Hf0.5Zr0.5O2, stress-free", "the monoclinic (P2₁/c) phase's energy over the polar phase's, in meV per formula unit": {"r²SCAN+rVV10": -9.8, "r²SCAN": -8.1, "PBEsol": -8.1, "LDA": -7.9, "HSE06": -9.1, "methods_agree_on_the_sign": "yes"}, "the antipolar orthorhombic (Pbca) phase's energy over the polar phase's, in meV per formula unit": {"r²SCAN+rVV10": 4.9, "r²SCAN": 5.8, "PBEsol": 4.3, "LDA": 3.7, "HSE06": 6.0, "methods_agree_on_the_sign": "yes"}, "the tetragonal (P4₂/nmc) phase's energy over the polar phase's, in meV per formula unit": {"r²SCAN+rVV10": -21.2, "r²SCAN": -24.4, "PBEsol": -19.6, "LDA": -13.7, "HSE06": -28.0, "methods_agree_on_the_sign": "yes"}, "the polar phase's gap, in eV": {"r²SCAN+rVV10": -1.25, "r²SCAN": -1.23, "PBEsol": -1.09, "LDA": -1.11, "HSE06": -1.3, "methods_agree_on_the_sign": "yes"}, "the polar phase's last filled and first empty levels, in eV": {"HSE06": [0.22, -1.08]}}, "phases": {"polar orthorhombic (Pca2₁)": {"search": "PET-MAD relaxed 85 starts, of which 85 kept this phase, and r²SCAN+rVV10 refined 15.", "r²SCAN+rVV10": {"a_b_c_A": [5.247, 5.012, 5.054], "volume_per_cation_site_A3": 33.23, "by_element": {"Nb": {"coordination": 5.9, "bond_A": 2.02, "bader_charge_e": 2.86}, "Hf": {"coordination": 6.7, "bond_A": 2.127, "bader_charge_e": 2.73}, "Zr": {"coordination": 6.6, "bond_A": 2.139, "bader_charge_e": 2.69}, "O": {"coordination": 3.2, "bond_A": 2.114, "bader_charge_e": -1.32}}, "mean_anion_shifts_from_fluorite_A": {"tetragonal_along_a": 0.364, "polar_along_c": 0.297, "antipolar_along_c": 0.298}, "rms_shift_from_the_pure_phase_A": 0.11}, "r²SCAN": {"a_b_c_A": [5.269, 5.027, 5.071]}, "PBEsol": {"a_b_c_A": [5.238, 5.007, 5.047]}, "LDA": {"a_b_c_A": [5.191, 4.969, 5.003]}, "gap_eV": {"r²SCAN+rVV10": 3.33, "r²SCAN": 3.35, "PBEsol": 2.94, "LDA": 2.94, "HSE06": 4.42}, "lowest_sites_found": [{"what": "cation vacancy", "bonded_sites": ["O", "O", "O", "O", "O", "O", "O"], "nearest_dopant_A": 3.7}]}, "monoclinic (P2₁/c)": {"search": "PET-MAD relaxed 85 starts, of which 85 kept this phase, and r²SCAN+rVV10 refined 4.", "r²SCAN+rVV10": {"a_b_c_A": [5.255, 5.089, 5.195], "angles_deg": [90.0, 90.0, 99.3], "volume_per_cation_site_A3": 34.28, "by_element": {"Nb": {"coordination": 5.6, "bond_A": 2.001, "bader_charge_e": 2.85}, "Hf": {"coordination": 6.8, "bond_A": 2.124, "bader_charge_e": 2.72}, "Zr": {"coordination": 6.7, "bond_A": 2.136, "bader_charge_e": 2.68}, "O": {"coordination": 3.3, "bond_A": 2.113, "bader_charge_e": -1.32}}}, "r²SCAN": {"a_b_c_A": [5.293, 5.115, 5.193], "angles_deg": [90.0, 90.0, 99.5]}, "PBEsol": {"a_b_c_A": [5.263, 5.094, 5.182], "angles_deg": [90.0, 90.0, 99.7]}, "LDA": {"a_b_c_A": [5.207, 5.048, 5.148], "angles_deg": [90.0, 90.0, 99.6]}, "gap_eV": {"r²SCAN+rVV10": 3.53, "r²SCAN": 3.53, "PBEsol": 3.09, "LDA": 3.1, "HSE06": 4.61}, "last_filled_and_first_empty_levels'_shifts_from_the_polar_phase_eV": {"HSE06": [-0.11, 0.08]}, "lowest_sites_found": [{"what": "cation vacancy", "bonded_sites": ["O", "O", "O", "O", "O", "O", "O"], "nearest_dopant_A": 3.3}]}, "antipolar orthorhombic (Pbca)": {"search": "PET-MAD relaxed 85 starts, of which 85 kept this phase, and r²SCAN+rVV10 refined 17.", "r²SCAN+rVV10": {"a_b_c_A": [5.231, 4.985, 5.054], "volume_per_cation_site_A3": 32.95, "by_element": {"Nb": {"coordination": 6.1, "bond_A": 2.03, "bader_charge_e": 2.86}, "Hf": {"coordination": 6.8, "bond_A": 2.13, "bader_charge_e": 2.73}, "Zr": {"coordination": 6.7, "bond_A": 2.144, "bader_charge_e": 2.69}, "O": {"coordination": 3.3, "bond_A": 2.118, "bader_charge_e": -1.32}}}, "r²SCAN": {"a_b_c_A": [5.241, 5.0, 5.07]}, "PBEsol": {"a_b_c_A": [5.225, 4.98, 5.048]}, "LDA": {"a_b_c_A": [5.186, 4.941, 5.003]}, "gap_eV": {"r²SCAN+rVV10": 3.27, "r²SCAN": 3.27, "PBEsol": 2.87, "LDA": 2.86, "HSE06": 4.35}, "last_filled_and_first_empty_levels'_shifts_from_the_polar_phase_eV": {"HSE06": [0.01, -0.05]}, "lowest_sites_found": [{"what": "cation vacancy", "bonded_sites": ["O", "O", "O", "O", "O", "O", "O"], "nearest_dopant_A": 3.7}]}, "tetragonal (P4₂/nmc)": {"search": "PET-MAD relaxed 109 starts, of which 102 kept this phase, and r²SCAN+rVV10 refined 18.", "r²SCAN+rVV10": {"a_b_c_A": [5.2, 5.052, 5.066], "volume_per_cation_site_A3": 33.27, "by_element": {"Nb": {"coordination": 5.3, "bond_A": 1.968, "bader_charge_e": 2.86}, "Hf": {"coordination": 6.9, "bond_A": 2.144, "bader_charge_e": 2.75}, "Zr": {"coordination": 6.4, "bond_A": 2.136, "bader_charge_e": 2.69}, "O": {"coordination": 3.1, "bond_A": 2.113, "bader_charge_e": -1.32}}, "rms_shift_from_the_pure_phase_A": 0.23, "share_of_Hf_and_Zr_with_eight_bonds_of_those_that_vacancies_allow": 0.63}, "r²SCAN": {"a_b_c_A": [5.228, 5.064, 5.08]}, "PBEsol": {"a_b_c_A": [5.184, 5.047, 5.06]}, "LDA": {"a_b_c_A": [5.112, 5.012, 5.013]}, "gap_eV": {"r²SCAN+rVV10": 3.56, "r²SCAN": 3.63, "PBEsol": 3.15, "LDA": 3.08, "HSE06": 4.64}, "last_filled_and_first_empty_levels'_shifts_from_the_polar_phase_eV": {"HSE06": [-0.07, 0.16]}, "lowest_sites_found": [{"what": "cation vacancy", "bonded_sites": ["O", "O", "O", "O", "O", "O", "O", "O"], "nearest_dopant_A": 3.6}]}, "non-polar orthorhombic (Pbcn)": {"search": "PET-MAD relaxed 85 starts, of which 81 kept this phase, and r²SCAN+rVV10 refined 8.", "not_found": "In r²SCAN+rVV10 it relaxed to a structure nearer to the polar phase. It ended 0.11 Å rms from the pure polar phase, with 0 atoms over 0.7 Å from its sites, and 4% of the way to the antipolar phase. That end lies at +0.0 meV per formula unit from the polar phase."}}, "r²SCAN+rVV10_structure_of_the_polar_phase": {"cell_A": [[10.495, 0.0, 0.0], [0.0, 10.024, 0.0], [0.0, 0.0, 10.108]], "fractional_positions": {"Nb": "0.0231 0.0071 0.9981; 0.2268 0.4983 0.2605; 0.5159 0.5031 0.4984; 0.4823 0.7397 0.7483", "Hf": "0.0192 0.0141 0.5003; 0.9850 0.2378 0.7443; 0.0171 0.5070 0.5006; 0.9848 0.7445 0.2526; 0.2640 0.7408 0.5002; 0.4834 0.2410 0.2504; 0.4800 0.2357 0.7480; 0.5166 0.5091 0.0042; 0.4801 0.7428 0.2520; 0.7353 0.0093 0.7514; 0.7681 0.2420 0.9973; 0.7647 0.2396 0.5014; 0.7645 0.7438 0.0038", "Zr": "0.9862 0.2379 0.2506; 0.0135 0.5096 0.0018; 0.9873 0.7392 0.7467; 0.2382 0.0192 0.2557; 0.2340 0.0177 0.7389; 0.2703 0.2443 0.9906; 0.2329 0.5003 0.7546; 0.2668 0.7399 0.0032; 0.5156 0.0094 0.9999; 0.5084 0.0149 0.4944; 0.7340 0.0095 0.2498; 0.7356 0.5072 0.2513; 0.7338 0.5088 0.7496; 0.7657 0.7448 0.5008", "O": "0.1357 0.1480 0.1189; 0.1052 0.1305 0.3638; 0.1203 0.1414 0.6287; 0.1146 0.1421 0.8765; 0.0641 0.4145 0.1860; 0.1809 0.4189 0.4167; 0.0614 0.4127 0.6834; 0.1835 0.4182 0.9427; 0.1383 0.6406 0.1340; 0.1140 0.6510 0.3781; 0.1356 0.6406 0.6247; 0.1152 0.6492 0.8796; 0.0651 0.9112 0.1677; 0.1855 0.9091 0.4321; 0.0720 0.9025 0.6765; 0.1821 0.9153 0.9341; 0.3837 0.1153 0.1211; 0.3825 0.0980 0.3649; 0.3894 0.0922 0.6327; 0.3692 0.0997 0.8761; 0.3145 0.3508 0.1844; 0.4458 0.3571 0.4266; 0.3104 0.3266 0.7319; 0.4453 0.3343 0.9451; 0.3861 0.6086 0.1256; 0.3604 0.6040 0.3735; 0.3911 0.6011 0.6234; 0.3693 0.6040 0.8738; 0.3172 0.8447 0.1793; 0.4331 0.8344 0.4349; 0.3200 0.8290 0.6881; 0.4372 0.8352 0.9250; 0.6350 0.1461 0.1243; 0.6197 0.1558 0.3751; 0.6318 0.1378 0.6243; 0.6198 0.1458 0.8734; 0.5678 0.4127 0.1840; 0.6873 0.4189 0.4425; 0.5611 0.4091 0.6721; 0.6865 0.4146 0.9316; 0.6355 0.6473 0.1269; 0.6082 0.6384 0.3788; 0.6294 0.6475 0.6290; 0.6114 0.6492 0.8740; 0.5643 0.9109 0.1819; 0.6797 0.9111 0.4310; 0.5659 0.8961 0.6931; 0.6878 0.9134 0.9350; 0.8895 0.1016 0.1189; 0.8625 0.1075 0.3743; 0.8773 0.1023 0.6235; 0.8719 0.1020 0.8743; 0.8153 0.3386 0.1781; 0.9317 0.3397 0.4330; 0.8123 0.3357 0.6850; 0.9352 0.3394 0.9307; 0.8854 0.6099 0.1269; 0.8665 0.6083 0.3757; 0.8825 0.6041 0.6247; 0.8636 0.6129 0.8765; 0.8152 0.8396 0.1831; 0.9319 0.8437 0.4292; 0.8170 0.8397 0.6834; 0.9377 0.8509 0.9362"}}, "notes_on_the_results": {"doubts": ["The cell that is listed as tetragonal is so only on average. It has distorted with the cell's own period, and only 63% of the Hf and Zr that could have eight bonds keep them. An undistorted tetragonal phase would lie higher."]}, "run_times": ["one phase's search with PET-MAD, and its r²SCAN+rVV10 relaxations in our DFT code, 20 runs (95 atoms): 387 to 2,560 s each on 8 vCPUs (AMD EPYC, Intel Xeon).", "tighter r²SCAN+rVV10 relaxations of the phases in our DFT code, 14 runs (95 atoms): 48 to 464 s each on 8 vCPUs (AMD EPYC, Intel Xeon).", "r²SCAN+rVV10 single points in our DFT code, with a search for lower electronic states and Bader charges (95 atoms): 2,775 s on 8 vCPUs (Intel Xeon).", "the phases, bands and saddle relaxed again in r²SCAN, in our DFT code, with steps from PET-MAD (95 atoms): 3,865 s on 8 vCPUs (Intel Xeon).", "tighter r²SCAN relaxations of the phases in our DFT code (95 atoms): 334 s on 8 vCPUs (Intel Xeon).", "r²SCAN single points in our DFT code, with a search for lower electronic states (95 atoms): 601 s on 8 vCPUs (AMD EPYC).", "the phases, bands and saddle relaxed again in PBEsol, in our DFT code, with steps from PET-MAD (95 atoms): 2,526 s on 8 vCPUs (Intel Xeon).", "tighter PBEsol relaxations of the phases in our DFT code (95 atoms): 239 s on 8 vCPUs (Intel Xeon).", "PBEsol single points in our DFT code, with a search for lower electronic states (95 atoms): 382 s on 8 vCPUs (Intel Xeon).", "the phases, bands and saddle relaxed again in LDA, in our DFT code, with steps from PET-MAD (95 atoms): 3,298 s on 8 vCPUs (Intel Xeon).", "tighter LDA relaxations of the phases in our DFT code (95 atoms): 165 s on 8 vCPUs (AMD EPYC).", "LDA single points in our DFT code, with a search for lower electronic states (95 atoms): 143 s on 8 vCPUs (AMD EPYC).", "HSE06 single points in our DFT code, with a search for lower electronic states (95 atoms): 5,331 s on 16 vCPUs (Intel Xeon).", "r²SCAN+rVV10 single points in our DFT code, with a search for lower electronic states, 2 runs (95 atoms): 123 to 165 s each on 16 vCPUs (AMD EPYC)."]}